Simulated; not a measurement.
{"material": "amorphous Si₀.₉Hf₀.₁O₁.₂₂N₀.₅₂ on GaN", "family": "amorphous insulators on GaN and silicon carbide", "design": {"channel": "GaN", "host": "Si", "guest": "Hf", "share": 0.1, "nitrogen": 0.3}, "what": "one cell of amorphous Si₀.₉Hf₀.₁O₁.₂₂N₀.₅₂", "formula": "Hf4N22O51Si38", "method": "Quenched from the melt with the learned potential PET-MAD, which also gave the vibrations, and relaxed with its cell in r²SCAN (our DFT code). The gap with vibrations is from one snapshot, so its difference from the gap at rest is noisy. A gap is at Γ. It passes over one filled level for every 20 anions, and up to as many empty ones that are spread over fewer than ten atoms. The optical permittivity is from r²SCAN in VASP.", "check_against_measurements": {"summary": "Barriers for holes were compared with 18 photoemission values from three groups, mostly of simple oxides on GaN. A change of insulator within one group's values was 0.63 eV off, against 1.03 eV for predicting no change, but among the metal oxides alone it was hardly better than predicting no change. Barriers for electrons failed the same check (1.6 eV off, no better than no change), and oxynitrides, the interface's own dipole and the other properties are unchecked.", "properties": {"barrier for holes": {"bar": "missed, with an error in a change of 0.63 eV, where 0.5 was allowed and predicting no change gives 1.03", "least_change_taken_as_resolved": "0.65 eV"}}, "failed": {"barrier for electrons": "an error in a change of 1.63 eV, against a bar of 0.50 and 1.60 for predicting no change"}}, "known_limit": "Against 12 measured cases on GaN and SiC, ten of this method's conduction edges were within about 0.8 eV, as often high as low. MgO's was about 3 eV too low, and that of an oxide of Al and Ti 1.5 eV too high. So a change in the barrier for electrons between insulators was no better than predicting none.", "caveats": ["By our own rule, a cell is partly crystallised if its cations' strongest Bragg peak is over half a perfect crystal's. Glassy ones have 0.15 to 0.4 of it, and some lie between.", "The hybrid's gaps of these glasses can miss those of real films by about 2 eV either way. Silica's is 9.9 eV against a measured 8.9 (Afanas'ev and Stesmans, 2000), and MgO's barriers on GaN are 2.3 eV for holes and 0.1 for electrons, against a measured 1.2 and 2.8 (Supardan and colleagues, 2019)."], "quench_ps": 13.8, "partly_crystallised": false, "density_g_cm3": 3.185, "optical_permittivity_zz": 2.85, "gap_ev": {"r2scan": 4.274, "hse06": 5.066, "dielectric_dependent_pbe0": 6.775, "dielectric_dependent_pbe0_with_vibrations": 6.13}, "cations": {"Hf": {"anions_around": 6.0, "median_bond_angstrom": 2.152}, "Si": {"anions_around": 4.0, "median_bond_angstrom": 1.66}}, "largest_force_left_ev_angstrom": 0.032, "structure_from_learned_potential": {"lattice_angstrom": [[11.549, 0.0, 0.0], [0.0, 11.549, 0.0], [0.0, 0.0, 11.549]], "sites_fractional": [["Si", 0.0825, 0.2229, 0.3698], ["O", 0.2571, 0.0402, 0.9102], ["O", 0.8328, 0.118, 0.2202], ["O", 0.4735, 0.3401, 0.7467], ["N", 0.3033, 0.4569, 0.8577], ["O", 0.3975, 0.6623, 0.6871], ["Si", 0.9253, 0.8609, 0.11], ["Hf", 0.6401, 0.416, 0.0283], ["N", 0.1795, 0.3465, 0.4055], ["Si", 0.8303, 0.8425, 0.3399], ["N", 0.1284, 0.5242, 0.0139], ["O", 0.1216, 0.234, 0.6033], ["Si", 0.3836, 0.2403, 0.0698], ["Si", 0.5344, 0.6789, 0.984], ["O", 0.5217, 0.2844, 0.3734], ["O", 0.3329, 0.469, 0.0884], ["O", 0.8819, 0.9179, 0.9817], ["Si", 0.3545, 0.7141, 0.1892], ["O", 0.7784, 0.477, 0.9441], ["O", 0.7597, 0.7256, 0.5753], ["Si", 0.5368, 0.6372, 0.3558], ["Si", 0.0093, 0.5495, 0.6826], ["N", 0.9697, 0.3287, 0.3849], ["O", 0.1359, 0.8528, 0.3446], ["Si", 0.4132, 0.4502, 0.9631], ["Si", 0.0984, 0.6227, 0.1322], ["O", 0.9354, 0.3274, 0.8542], ["N", 0.8013, 0.8336, 0.194], ["O", 0.6095, 0.7105, 0.2621], ["N", 0.2404, 0.2676, 0.0149], ["O", 0.5633, 0.0869, 0.4768], ["N", 0.7229, 0.3306, 0.7745], ["O", 0.8543, 0.2648, 0.5955], ["O", 0.7023, 0.2801, 0.1103], ["Si", 0.5145, 0.1429, 0.3586], ["Si", 0.5982, 0.3047, 0.6978], ["O", 0.7516, 0.9738, 0.5936], ["N", 0.0382, 0.5537, 0.2583], ["O", 0.8902, 0.511, 0.7441], ["Si", 0.7774, 0.1679, 0.0992], ["Si", 0.2707, 0.8356, 0.3718], ["O", 0.8443, 0.5011, 0.5024], ["Si", 0.8291, 0.4192, 0.8309], ["N", 0.6433, 0.1592, 0.6774], ["N", 0.5224, 0.5414, 0.9424], ["N", 0.9186, 0.1778, 0.0397], ["Si", 0.3742, 0.7283, 0.8086], ["Hf", 0.4376, 0.431, 0.2603], ["O", 0.9278, 0.9385, 0.383], ["O", 0.574, 0.0796, 0.2505], ["Hf", 0.4609, 0.9813, 0.1666], ["Si", 0.9133, 0.6366, 0.2433], ["Si", 0.2319, 0.162, 0.6545], ["Si", 0.5471, 0.9113, 0.8903], ["O", 0.3831, 0.2808, 0.2033], ["Si", 0.7165, 0.7027, 0.1671], ["N", 0.7938, 0.5834, 0.1864], ["O", 0.2833, 0.398, 0.6221], ["Si", 0.7864, 0.0043, 0.9139], ["Si", 0.6992, 0.8484, 0.5447], ["Si", 0.0534, 0.9632, 0.3235], ["O", 0.5361, 0.927, 0.0286], ["Si", 0.1963, 0.5597, 0.8839], ["O", 0.2901, 0.7284, 0.4593], ["O", 0.2236, 0.6761, 0.1659], ["O", 0.3139, 0.8466, 0.7528], ["O", 0.7377, 0.3312, 0.4087], ["N", 0.4777, 0.3194, 0.9874], ["O", 0.4348, 0.7123, 0.0788], ["N", 0.848, 0.1125, 0.8181], ["N", 0.3571, 0.8475, 0.2532], ["O", 0.4065, 0.6179, 0.2846], ["N", 0.501, 0.7707, 0.87], ["N", 0.5523, 0.4995, 0.3917], ["O", 0.2751, 0.6777, 0.8939], ["O", 0.5625, 0.4714, 0.1672], ["Si", 0.6108, 0.3793, 0.4403], ["N", 0.2764, 0.2292, 0.7765], ["O", 0.6586, 0.7135, 0.0383], ["Si", 0.3352, 0.3621, 0.7496], ["Si", 0.3168, 0.9821, 0.798], ["O", 0.0779, 0.1577, 0.8719], ["O", 0.5977, 0.3731, 0.5772], ["O", 0.6812, 0.9337, 0.8489], ["Si", 0.9654, 0.1137, 0.1635], ["O", 0.148, 0.3812, 0.1959], ["O", 0.5657, 0.8984, 0.5964], ["O", 0.7161, 0.0736, 0.0152], ["O", 0.7096, 0.8686, 0.4072], ["O", 0.3911, 0.1013, 0.0773], ["N", 0.8838, 0.7068, 0.3778], ["O", 0.974, 0.6569, 0.5991], ["O", 0.0577, 0.1906, 0.2336], ["Si", 0.947, 0.1947, 0.8981], ["Si", 0.0752, 0.4225, 0.3117], ["O", 0.0639, 0.4526, 0.5955], ["N", 0.1341, 0.0798, 0.3979], ["Si", 0.8566, 0.3571, 0.4798], ["N", 0.0142, 0.9729, 0.1754], ["Si", 0.1631, 0.3637, 0.5546], ["O", 0.2353, 0.0269, 0.6901], ["Si", 0.7848, 0.205, 0.7131], ["Si", 0.6264, 0.0422, 0.5926], ["Si", 0.8638, 0.6439, 0.5103], ["Hf", 0.4078, 0.7833, 0.5689], ["N", 0.9916, 0.7258, 0.1316], ["O", 0.4576, 0.9963, 0.8153], ["O", 0.3789, 0.098, 0.3379], ["O", 0.3115, 0.9368, 0.47], ["Si", 0.212, 0.1773, 0.9016], ["O", 0.5257, 0.7186, 0.4694], ["O", 0.1076, 0.5789, 0.7777], ["Si", 0.28, 0.0725, 0.4357], ["Si", 0.2017, 0.403, 0.0709], ["O", 0.3168, 0.1587, 0.54]]}, "structure_after_r2scan": {"lattice_angstrom": [[11.511, -0.142, -0.041], [-0.142, 11.249, 0.128], [-0.041, 0.128, 11.704]], "sites_fractional": [["Si", 0.0889, 0.2212, 0.3757], ["O", 0.2523, 0.0348, 0.9054], ["O", 0.8378, 0.1355, 0.2109], ["O", 0.4823, 0.3517, 0.7515], ["N", 0.3098, 0.457, 0.8626], ["O", 0.3991, 0.6551, 0.6945], ["Si", 0.9231, 0.8668, 0.1107], ["Hf", 0.6894, 0.4813, 0.0615], ["N", 0.1841, 0.3542, 0.4041], ["Si", 0.8282, 0.8475, 0.3421], ["N", 0.1255, 0.5217, 0.0096], ["O", 0.1273, 0.238, 0.5973], ["Si", 0.3618, 0.2211, 0.0777], ["Si", 0.524, 0.6803, 0.9896], ["O", 0.5203, 0.2759, 0.3712], ["O", 0.3332, 0.4616, 0.089], ["O", 0.876, 0.9242, 0.9863], ["Si", 0.3459, 0.7076, 0.1924], ["O", 0.7877, 0.5073, 0.923], ["O", 0.7627, 0.7185, 0.5722], ["Si", 0.5287, 0.6343, 0.3558], ["Si", 0.0209, 0.5573, 0.6735], ["N", 0.9733, 0.3229, 0.3885], ["O", 0.1289, 0.8446, 0.3485], ["Si", 0.4225, 0.4297, 0.973], ["Si", 0.0891, 0.6177, 0.1248], ["O", 0.9384, 0.3399, 0.8562], ["N", 0.7987, 0.8412, 0.1973], ["O", 0.5995, 0.7188, 0.2632], ["N", 0.219, 0.2571, 0.018], ["O", 0.5723, 0.0804, 0.4776], ["N", 0.7302, 0.3378, 0.7641], ["O", 0.8583, 0.2585, 0.5936], ["O", 0.7448, 0.3198, 0.0859], ["Si", 0.5179, 0.1313, 0.36], ["Si", 0.6007, 0.3074, 0.6979], ["O", 0.7549, 0.9706, 0.5972], ["N", 0.0237, 0.548, 0.2498], ["O", 0.8985, 0.5172, 0.7281], ["Si", 0.7926, 0.1904, 0.0878], ["Si", 0.2628, 0.8224, 0.3789], ["O", 0.85, 0.4973, 0.4983], ["Si", 0.8334, 0.4309, 0.8216], ["N", 0.6432, 0.1568, 0.6811], ["N", 0.5291, 0.5361, 0.9643], ["N", 0.936, 0.182, 0.0338], ["Si", 0.3741, 0.7285, 0.809], ["Hf", 0.4307, 0.415, 0.2582], ["O", 0.9277, 0.944, 0.3842], ["O", 0.5718, 0.0734, 0.2495], ["Hf", 0.4561, 0.9692, 0.1706], ["Si", 0.9065, 0.638, 0.2406], ["Si", 0.2344, 0.1649, 0.6536], ["Si", 0.5422, 0.9205, 0.8926], ["O", 0.3606, 0.2645, 0.2091], ["Si", 0.706, 0.719, 0.1723], ["N", 0.7789, 0.5896, 0.1825], ["O", 0.2929, 0.4044, 0.6225], ["Si", 0.7838, 0.0155, 0.9169], ["Si", 0.7004, 0.8441, 0.5468], ["Si", 0.0552, 0.963, 0.3252], ["O", 0.5332, 0.9398, 0.0276], ["Si", 0.2004, 0.5571, 0.8833], ["O", 0.2816, 0.71, 0.4647], ["O", 0.2143, 0.6704, 0.1653], ["O", 0.3155, 0.8454, 0.7452], ["O", 0.7378, 0.3251, 0.4088], ["N", 0.4541, 0.2873, 0.9876], ["O", 0.4282, 0.7214, 0.0841], ["N", 0.8498, 0.1184, 0.8186], ["N", 0.3508, 0.8373, 0.2637], ["O", 0.4012, 0.6067, 0.282], ["N", 0.4976, 0.7742, 0.875], ["N", 0.5549, 0.4953, 0.3847], ["O", 0.2752, 0.6819, 0.8973], ["O", 0.5587, 0.4316, 0.1666], ["Si", 0.6106, 0.3734, 0.4375], ["N", 0.2822, 0.2299, 0.7743], ["O", 0.652, 0.7163, 0.0435], ["Si", 0.3429, 0.3681, 0.7521], ["Si", 0.313, 0.9827, 0.7935], ["O", 0.0788, 0.1611, 0.8507], ["O", 0.5932, 0.366, 0.572], ["O", 0.6775, 0.9425, 0.8543], ["Si", 0.9723, 0.1207, 0.162], ["O", 0.149, 0.3886, 0.197], ["O", 0.5674, 0.8889, 0.6002], ["O", 0.7199, 0.0948, 0.0123], ["O", 0.7093, 0.8692, 0.4105], ["O", 0.356, 0.077, 0.0982], ["N", 0.8777, 0.7053, 0.3719], ["O", 0.984, 0.6663, 0.5869], ["O", 0.064, 0.1916, 0.2407], ["Si", 0.9545, 0.2017, 0.8921], ["Si", 0.0749, 0.4216, 0.3102], ["O", 0.0759, 0.4625, 0.5877], ["N", 0.1381, 0.0759, 0.4034], ["Si", 0.8591, 0.3502, 0.4778], ["N", 0.014, 0.9749, 0.179], ["Si", 0.1736, 0.3723, 0.5508], ["O", 0.2264, 0.0258, 0.6891], ["Si", 0.7863, 0.207, 0.7115], ["Si", 0.6294, 0.0384, 0.5972], ["Si", 0.868, 0.6425, 0.5071], ["Hf", 0.4027, 0.7734, 0.5701], ["N", 0.9823, 0.7251, 0.1274], ["O", 0.4543, 0.0026, 0.812], ["O", 0.3824, 0.0824, 0.3477], ["O", 0.3051, 0.9233, 0.4791], ["Si", 0.2106, 0.1763, 0.8963], ["O", 0.5183, 0.715, 0.4674], ["O", 0.1167, 0.5815, 0.7727], ["Si", 0.2827, 0.0647, 0.4439], ["Si", 0.1984, 0.3985, 0.0701], ["O", 0.3221, 0.156, 0.5427]]}, "run_times": ["r²SCAN and HSE06 on the channel's crystal in our DFT code (4 atoms): 11 s on 16 vCPUs (Intel Xeon).", "melt, quench and vibrations of the glass with PET-MAD, 6 runs (115 atoms): 2,999 to 3,177 s each on 4 vCPUs (AMD EPYC).", "r²SCAN relaxation of the glass in our DFT code, 6 runs (115 atoms): 207 to 799 s each on 16 vCPUs (Intel Xeon).", "levels of the glass in our DFT code, once with HSE06 and twice with dielectric-dependent PBE0, 6 runs (115 atoms): 169 to 432 s each on 16 vCPUs (AMD EPYC, Intel Xeon).", "melt and quench of the insulator on the channel with PET-MAD, 10 runs (302 atoms): 1,277 to 2,141 s each on 16 vCPUs (AMD EPYC).", "r²SCAN relaxation of the stack in our DFT code, 10 runs (392 atoms): 553 to 1,207 s each on 16 vCPUs (Intel Xeon)."]}